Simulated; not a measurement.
{"formula": "ZnCN2", "space_group": "I-42d", "property": "point defect", "of": {"defect": "S on N's site"}, "method": {"name": "r²SCAN supercell at one k-point, searched from several starting structures in PBEsol, relaxed in VASP, given its energies by single points in our DFT code, corrected for its size, and set against HSE06's band edges, with VASP's changes of energy in a larger supercell of 160 atoms", "program": "VASP 6.6.1 for the supercells' structures, with our DFT code for their energies, our DFT code for the band edges and the permittivity, and pydefect 0.10.1 for the correction", "known_error": "Twenty donors' levels were 0.15 eV from measured ones on average, but the seven deeper than 0.1 eV were 0.4 off and the worst 1.4; formation energies were 0.5 eV off for Schottky and Frenkel pairs, nearly all in halides, and a like calculation of neutral oxygen vacancies was 0.8 eV off; those tests had no larger supercell. All those tests but the oxygen vacancies' had VASP's energies for the supercells, and not our DFT code's. The cells weren't relaxed again in our DFT code, which would usually change the energies only slightly. A capture's relaxation and emission peak are more sensitive to that."}, "notes": ["Charges from +1 to −1 were calculated, in a supercell of 64 atoms whose images lie 10.3 Å apart. There, at one mean-value k-point, away from Γ, VASP relaxed nine defect structures with PBEsol, and then, with r²SCAN, the best at each charge that the defect held. A relaxation stops, often at its first step in the second functional, once it is predicted to gain under 4 meV more in the first or 8 meV in the second, and that gain is counted. One that runs out of steps may have up to 50 meV left. The size correction (after Kumagai and Oba) uses a static permittivity of 5.7 to 8.7 by axis.", "The remaining notes are on the crystal's structure and ground state.", "The gap in r²SCAN is typically 20 to 30% too narrow, by our tests."], "caution": "Some of these results are doubtful; see the notes after them.", "values": {"host_band_gap_eV": 4.9, "stable_charges": [1, -1], "transition_levels": [{"charges": "+1/-1", "above_valence_band_eV": 2.74, "below_conduction_band_eV": 2.16}], "formation_energy_with_fermi_level_at_valence_band_top_eV": {"+1": 0.8, "0": 3.65, "-1": 6.28}, "formation_energy_with_fermi_level_in_mid_gap_eV": 3.25, "growth_for_these_energies": {"chemical_potentials_from_elements_at_0_K_eV": {"S": -1.96, "N": -0.3}, "in_equilibrium_with": ["elemental C", "elemental Zn", "solid ZnS from the Materials Project"]}}, "structure": {"cell": {"a": 8.786, "c": 5.411}, "sites": [["Zn", "8d", 0.0464, 0.25, 0.125], ["C", "8d", 0.5685, 0.25, 0.125], ["N", "16e", 0.0723, 0.6912, 0.4202]], "relaxed_in": "r²SCAN", "starting_structure": "a measured one from the Crystallography Open Database"}, "ground_state": {"method": "r²SCAN", "program": "our DFT code", "energy_above_hull_meV_per_atom": 0, "magnetic_order": "none"}, "notes_on_the_results": {"notes": ["Aligned by the mean electrostatic potential, HSE06's valence-band top lies 0.58 eV below r²SCAN's, and its conduction-band bottom 0.44 eV above r²SCAN's, whose gap is 3.89 eV with the supercell's settings. Unless it is said below, a deep level stays put while those edges move, so its depth changes by that edge's shift.", "The formation energies and levels are from single points in our DFT code with r²SCAN, at the same k-point, on the structures that VASP relaxed: the perfect cell's and the defect's at charges of +1, 0 and −1. The elements' energies are our DFT code's too, as the chemical potentials are. The structures, the spins, the orbitals that decide which states count, the changes in the larger supercell and the relaxation that follows a capture are VASP's. So are r²SCAN's own gap and band edges above.", "With r²SCAN, VASP also relaxed the states that are stable or nearly so in a larger supercell, of 160 atoms whose images lie 13.6 Å apart, and corrected them likewise. That changed their energies by 0.00 eV at +1, −0.03 eV at 0 and +0.14 eV at −1. The results include those changes, while the structures, the relaxation that follows a capture and any other state's energy are the first cell's. Counting from the valence-band top, the first cell alone gave (+1/−1) at 2.67 eV.", "The level (+1/−1) takes more than one electron at once (negative U), and there the charge 0 lies 0.11 eV higher.", "At a charge of +1, it has 1 C at 1.59 Å and 1 Zn at 2.39 Å, where N had 1 C at 1.22 Å and 1 Zn at 1.98 Å, and lies 0.4 Å off the site. At a charge of −1, it has 3 Zn at 2.21 to 2.40 Å, where N had 1 C at 1.22 Å and 2 Zn at 1.98 to 2.03 Å (of which 1 C is now 2.90 Å away), and lies 0.8 Å off the site, and one C atom has moved 1.7 Å away from the defect's site.", "By these energies the crystal can't form from N₂ at 1000 K and 1 bar (−1.03 eV for N), so the growth that needs the least of that gas is taken, whether or not it is the best.", "No figures are given for its capture of a hole at a charge of −1, since the larger supercell changed the energies of the two charges, but the atoms' relaxation between them was calculated only in the smaller one.", "At a charge of −1 at least one starting structure didn't settle, or rearranged the whole cell, and is left out.", "Only the nearest neighbours are listed, so longer bonds may be left out. HSE06 often makes so wide a gap too narrow, by a few tenths of an eV or, in the widest, by over 2 eV, so levels may lie further from one edge or both than is given, and one just inside the true gap may be missed. The edges' error also passes into the formation energies of charged states, and of those with a shallow or localised carrier.", "The remaining notes are on the crystal's structure and ground state.", "Learned potentials relaxed some other structures of this formula and put them higher, and DFT didn't calculate them, so one may still be lower."]}, "run_times": {"this_property": ["Our DFT code, r²SCAN single point, 5 runs: from 4 s (16 atoms, 45 k-points) to 69 s (64 atoms, 1 k-point) on 4 vCPUs, summing to 3.4 min.", "Our DFT code, HSE06 single point with band energies (16 atoms, 45 k-points, bands at 4 k-points): 52 s on 16 vCPUs (AMD EPYC).", "Our DFT code, r²SCAN single point with band energies (16 atoms, 6×6×6 k-mesh, bands at 4 k-points): 13 s on 4 vCPUs (AMD EPYC).", "Our DFT code, r²SCAN DFPT Γ-point phonons, permittivity and Born charges with their ground state (16 atoms, 45 k-points, further k-points of its own for the field's response): 22 s on 16 vCPUs (AMD EPYC).", "pydefect, finite-size charge corrections, 12 runs: 2 to 3 s each on 4 vCPUs, summing to 27 s.", "Its runs, timed or not, include those on the perfect crystal, and any on an element, but not those behind its hull of competing phases."]}}